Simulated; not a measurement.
{"formula": "Cs2NaCoF6", "space_group": "C2/m", "property": "lattice thermal conductivity", "of": {"temperature_K": 300}, "method": {"name": "the phonons' Boltzmann equation with three-phonon, four-phonon and isotope scattering but none by spins, and wave-like tunnelling between branches, on forces from r²SCAN+U", "program": "The DFT code, phono3py 4.13 and FourPhonon 1.3, with our own scripts for the force constants", "known_error": "Our test against measurement left out runs that failed such a check."}, "notes": ["The crystal is taken as perfectly ordered, and any mixing of its elements on one kind of site, as in a solid solution, would usually lower the conductivity, and greatly if their masses differ widely.", "The forces are those of the ferromagnetic state that was calculated, at 0 K. Heat that the spins carry is left out, and so is their scattering of phonons. That scattering would lower the lattice's part, above all where the spins are disordered. In our test at 300 K, MnF₂, MnO and MnTe, and NiO and Fe₂O₃ with a U, came out at 0.7 to 1.4 times their measured conductivities, but Cr₂O₃ at 3.4 times.", "An element's sites are numbered in the order in which the structure lists them.", "Wavevectors q are in the reciprocal axes of the conventional cell.", "The remaining notes are on the crystal's structure and ground state.", "In our tests on five chlorides and bromides, the gap in r²SCAN with a U was up to 1.5 eV too narrow. We have tested no fluoride, whose gap may be several eV too narrow.", "r²SCAN+U can choose the wrong magnetic order, or give one to a crystal that really has none.", "With a U, an order of the d orbitals can distort a crystal far more than it really does."], "caution": "Some of these results are doubtful; see the notes after them.", "structure": {"cell": {"a": 10.819, "b": 6.239, "c": 10.679, "beta": 109.71}, "sites": [["Cs", "4i", 0.1302, 0, 0.3828], ["Cs", "4i", 0.2811, 0, 0.848], ["Na", "4i", 0.4056, 0, 0.2111], ["Co", "2a", 0, 0, 0], ["Co", "2d", 0, 0.5, 0.5], ["F", "4i", 0.1864, 0, 0.1093], ["F", "4i", 0.3947, 0, 0.6166], ["F", "8j", 0.0361, 0.2223, 0.8929], ["F", "8j", 0.1066, 0.2843, 0.6132]], "relaxed_in": "r²SCAN+U (U = 2.3 eV on Co)", "starting_structure": "a calculated one from the Materials Project"}, "values": {"conductivity_W_per_m_K": null}, "ground_state": {"method": "r²SCAN+U", "program": "dft", "energy_above_hull_meV_per_atom": 0, "magnetic_order": "ferromagnetic", "kind_of_order_is_decided_in_this_method": false}, "notes_on_the_results": {"notes": ["Those differ slightly, which adds to the error of any difference between the runs, and can by itself fail a check.", "The conductivity isn't settled, since the fitted force constants miss the cubic forces by 31.6%, where the limit is 25%. That is a failure of the fit, which in a magnet or a metal can come of the electrons changing their state as the atoms move.", "The solution itself came to 0.95 W/(m K), as a mean over directions. That and the figures below may be far off, and count as no values. The force constants were fitted to the forces in 70 randomly displaced supercells, with Born charges found by perturbation theory with PBEsol+U, on the crystal as relaxed in that, with a U of 3.32 eV on Co.", "By direction, the solution came to 0.96 W/(m K) along a, 0.86 along b and 0.98 along c, and its principal values are 0.86, 0.92 and 1.07. The lowest lies along b.", "The heat capacity is 2.20 MJ/(m³ K). In displacements as large as classical thermal motion's, the cubic forces are 25% of the harmonic ones. The strongest bonds set that figure, which says little of a loosely held atom. Over all the modes, most of which carry little heat, the phonons' widths are on average 7.9% of their frequencies, and would be 4.9% without four-phonon scattering. Four-phonon collisions make 16% of the scattering of those that carry the heat.", "Half of the heat is carried by phonons below 36 cm⁻¹, and nine tenths below 94, in a spectrum that reaches 519 and whose widest gap runs from 357 to 433. Half is carried by free paths of over 9.6 nm, in modes that hold 0.73% of the heat capacity. Half is carried by phonons that are faster than 1.8 km/s, and half by those that live longer than 5.1 ps. These medians follow whichever modes still carry the heat, so more scattering can raise them.", "By frequency, in steps of 25 cm⁻¹ from zero, the shares of the heat are 23, 52, 12, 3, 2, 0, 0, 1, 1 and 1%, with 5% above 250. By branch, counted from the lowest at each wavevector, the first 6 carry 20, 25, 30, 4, 4 and 1%, and the other 54 together 16%.", "These are the 8 modes with the largest shares of the heat on this mesh of 350 wavevectors, each with its number of equivalent wavevectors, its frequency, speed and lifetime, and their joint share: branch 3 at q = (1/5, 0, 0), ×2, 25 cm⁻¹, 3.7 km/s, 20 ps, 4.8%; branch 3 at q = (0, 0, 1/5), ×2, 25 cm⁻¹, 3.7 km/s, 20 ps, 4.7%; branch 3 at q = (0, 1/7, 0), ×2, 26 cm⁻¹, 3.3 km/s, 14 ps, 3.4%; branch 3 at q = (1/5, 1/7, 0), ×4, 36 cm⁻¹, 3.2 km/s, 8.7 ps, 3.1%; branch 3 at q = (1/5, 0, −1/5), ×2, 27 cm⁻¹, 3.4 km/s, 12 ps, 2.6%; branch 3 at q = (0, 1/7, 1/5), ×4, 35 cm⁻¹, 3.1 km/s, 6.5 ps, 2.1%; branch 3 at q = (1/5, 1/7, −1/5), ×4, 37 cm⁻¹, 3.0 km/s, 5.2 ps, 1.5%; branch 2 at q = (0, 1/7, 1/5), ×4, 22 cm⁻¹, 2.1 km/s, 10.0 ps, 1.4%. The modes nearest Γ also stand for the longer waves that the mesh misses, so their shares, and those of the lowest frequencies, depend on the mesh. The four-phonon rates are sampled at random, so the lifetime and share of a mode that is scattered mostly that way can be far off.", "It would be 16% higher without four-phonon scattering, the same with one isotope of each element, and the same by relaxation times, which treat every collision as resisting the flow. Tunnelling between modes gives 29% of it, or 0.28 W/(m K), which is left out of the shares of the heat above. Our own correction for the longest sound waves, which phono3py's mesh samples poorly, gives 11% of the conductivity. In grains of 100 nm, whose walls scatter every phonon, it is 0.84 W/(m K), or 88% as much. That includes 0.28 W/(m K) of tunnelling, which was calculated again with the walls' scattering added to the modes' widths. Of the heat in those grains, tunnelling aside, half is carried below 38 cm⁻¹ and nine tenths below 116, and the lowest three branches carry 71%. With tunnelling, the conductivity within such a grain is 0.85 W/(m K) along a, 0.78 along b and 0.86 along c. Tunnelling isn't calculated again for the mean values without four-phonon scattering and with one isotope of each element, but is held at 0.28 W/(m K).", "By the fitted force constants, the lowest optical mode at Γ is 53 cm⁻¹, with 73% of its kinetic energy on Cs (40% on Cs2 and 33% on Cs1) and 19% on F (11% on F3); and the lowest mode of the waves that double the cell, at q = (0, 0, 1/2), is 30 cm⁻¹, moving the atoms mostly along b, with 55% of its kinetic energy on Cs (49% on Cs2), 25% on F (15% on F3) and 12% on Co (12% on Co1). Under 40 cm⁻¹ the fit can be off by tens of cm⁻¹, and can hide a weak instability. A mode can be low because its atoms are heavy, so these shares needn't show which atom is held most loosely.", "At 300 K its phonons are strongly damped. Heat then also shifts their frequencies, which is left out, and can change the value by a third or more.", "A separate calculation of its harmonic spectrum, by frozen waves, found no imaginary mode at its own wavevectors.", "The remaining notes are on the crystal's structure and ground state.", "The crystal's structure is within 0.1 Å of space group R-3m.", "The crystal's relaxation began in space group R-3m with 20 atoms in the primitive cell, and didn't keep that symmetry.", "The magnetic order is undecided, since the lowest states are too close to rank with confidence."]}, "run_times": {"this_property": ["Drawing of randomly displaced supercells: 2 s on 4 vCPUs (AMD EPYC).", "r²SCAN+U single point, 66 runs (spin-polarised): from 44 s (60 atoms, 2×2×2 k-mesh) to 4.7 min (100 atoms, 4 k-points) on 16 vCPUs (AMD EPYC), summing to 2.3 h.", "r²SCAN+U single point, 6 runs (spin-polarised): from 5.2 min (60 atoms, 2 k-points) to 35 min (60 atoms, 2×2×2 k-mesh) on 16 vCPUs (AMD EPYC), summing to 2.4 h.", "r²SCAN+U single point, 2 runs (100 atoms, 4 k-points, spin-polarised): 20 to 24 min each on 32 vCPUs (AMD EPYC).", "r²SCAN+U single point, with its SCF unconverged, 2 runs (100 atoms, 4 k-points, spin-polarised): 11 to 12 min each on 16 vCPUs (AMD EPYC).", "PBEsol+U single point, 4 runs (20 atoms, spin-polarised): from 12 s (18 k-points, light settings) to 26 s (30 k-points) on 4 vCPUs (AMD EPYC), summing to 78 s.", "PBEsol+U search for the lowest filling of the orbitals, 2 runs (20 atoms, 15 k-points, spin-polarised, light settings): 7 to 81 s each on 4 vCPUs (AMD EPYC).", "PBEsol+U relaxation, 2 runs (20 atoms, spin-polarised): 22 s (30 k-points, 7 steps) and 22 s (108 k-points, 2 steps) on 16 vCPUs (AMD EPYC).", "PBEsol+U single point with band energies, 2 runs (20 atoms, 108 k-points, spin-polarised): 18 s (bands at 26 k-points) and 32 s (bands at 78 k-points) on 16 vCPUs (AMD EPYC).", "PBEsol+U DFPT permittivity and Born charges with their ground state (20 atoms, 64 k-points, further k-points of its own for the field's response, spin-polarised): 4.2 min on 16 vCPUs (AMD EPYC).", "phono3py and FourPhonon, phonon Boltzmann transport with three-phonon scattering and randomly sampled four-phonon processes, after a fit of force constants to given forces (20 atoms, 350 three-phonon q-points): 5.6 min on 16 vCPUs (AMD EPYC).", "Together these used 108 vCPU-hours."]}}